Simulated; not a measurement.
{"formula": "Ca4CuIn12", "space_group": "Im-3m", "property": "electric field gradients and quadrupole couplings", "method": {"name": "r²SCAN", "program": "dft", "known_error": "In our tests on 74 crystals, 83 quadrupole couplings of various elements lay typically 10% from the measured ones, and within 25% four times in five, though small ones can be far off."}, "notes": ["Spin–orbit coupling is left out, which can move the gradients at and beside In. In our tests it moved some heavy elements' by next to nothing, and Bi's in Bi₂Se₃ by over half."], "caution": "Some of these results are doubtful; see the notes after them.", "values": {"sites": null}, "structure": {"cell": {"a": 9.473}, "sites": [["Ca", "8c", 0.25, 0.25, 0.25], ["Cu", "2a", 0, 0, 0], ["In", "12d", 0.25, 0, 0.5], ["In", "12e", 0.2796, 0, 0]], "relaxed_in": "r²SCAN", "starting_structure": "a calculated one from the Alexandria database"}, "ground_state": {"method": "r²SCAN", "program": "dft", "energy_above_hull_meV_per_atom": 54, "magnetic_order": "none"}, "notes_on_the_results": {"notes": ["The gradients are for atoms at rest. Vzz is the tensor's principal value of largest size, in 10²¹ V/m², and η its asymmetry. C_Q is the size of eQVzz/h, for ¹¹⁵In, which has spin 9/2 and Q = +772 mb (Stone, IAEA, INDC(NDS)-0833, 2021). A site's number counts its element's sites in the structure's order. None is given as a value, since a gradient at In didn't settle.", "At In1, Vzz = +6.19 along ⟨100⟩ and η = 0, so ¹¹⁵In has C_Q = 116 MHz and its highest NQR line at 19.3 MHz.", "The gradient at In2 didn't settle, since its Vzz of about −0.18 changes by 0.39 on a coarser mesh of k-points.", "By Löwdin's projections, In1's p orbital along the axis of Vzz holds 0.58 electrons, and the two across it 0.72 each on average. These counts move charge from anions to cations, so they compare only between sites with like neighbours, and to about 0.03 electron. In our tests an imbalance of under 0.2 electron followed the gradient poorly.", "Vzz at other sites: Ca +1.11, Cu 0 by symmetry.", "At another element's site that isn't called unsure, a coarser mesh of k-points may change the gradient by up to a quarter, or by 0.04 × 10²¹ V/m² where it is small."]}, "run_times": {"this_property": ["r²SCAN single point with electric field gradients (17 atoms, 8×8×8 k-mesh): 16 s on 16 vCPUs (AMD EPYC).", "r²SCAN single point with electric field gradients (17 atoms, 6×6×6 k-mesh): 20 s on 4 vCPUs (AMD EPYC).", "r²SCAN single point (17 atoms, 8×8×8 k-mesh): 16 s on 16 vCPUs (AMD EPYC).", "Together these used 9.9 vCPU-minutes."]}}